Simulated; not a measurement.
{"conductor": "Mo2N (fcc metal with ordered N in half of its octahedral holes)", "space_group": "I4_1/amd (141)", "shape": "a free-standing wire along [110]", "atoms_in_the_bare_cut's_repeat": "Mo8N4", "nominal_diameter_nm_at_r²SCAN's_lattice": 0.55, "series": ["The wires of Mo2N (fcc metal with ordered N in half of its octahedral holes) along [110]"], "about": "The ballistic conductance counts the channels that are open along the current, with the atoms at rest. It's the most that this perfect periodic structure could pass, with ideal contacts, and isn't a resistivity: a real line conducts far less once it's longer than a mean free path, and roughness can scatter its surface's states most.", "method": "Plane-wave PAW DFT in VASP, in r²SCAN, PBEsol, RPBE and PBEsol+SOC, at 450 eV, with the datasets N and Mo_pv, about 11 Å of vacuum and no dipole correction. The structure is r²SCAN's, and in PBEsol and RPBE it's scaled evenly to that method's own bulk volume, without being relaxed again. PBEsol+SOC adds spin–orbit coupling to PBEsol's converged potential, without further self-consistency. The self-consistent run, which gives the work function, has a Gaussian smearing of 0.06 eV, and k-points that span 60 Å or more. In its fixed potential we took the bands and their slopes at 44 k-points in r²SCAN, on a mesh that is 4 times as fine near the Fermi level. Our own script then continued each level linearly across its cell of that mesh, found the chemical potential at 300 K, and averaged the number of open channels over the electrons' energies. The bulk's values are calculated likewise, along the same direction. The nominal diameter and cross-section are those of a cylinder that holds the conductor's atoms at the bulk's mean volume for an atom. The excess energy is at 0 K, over as much of the bulk crystal as its atoms make. 1 fΩ m² is 10⁻¹⁵ Ω m², and one quantum is 77.5 µS.", "structure_found_by": "Of the round cuts of about this diameter through the crystal, we took the one that breaks the fewest bonds for its girth and keeps near the formula, by a count of bonds and not by DFT. It keeps r²SCAN's bulk lattice along its axis, in the shortest repeat. PBEsol relaxed all its atoms, both as cut and from a shaken start with no symmetry. The shaken one ended no lower, to within 5 meV, so r²SCAN then relaxed the other. Longer repeats and other packings weren't searched, so it needn't be the lowest form, and a real wire might reconstruct or break up. r²SCAN's relaxation has 0.1 eV of smearing, and k-points that span 80 Å or more. With those it also tried a start with parallel moments and one with mixed signs. The cell is 0.005 eV lower with moments, so it was relaxed again with them, and the other methods start from those. Each method's final run also started from larger moments, whose state is taken, with no further relaxation, if it's over 3 meV lower. r²SCAN was also searched again with its final run's settings, from parallel and mixed moments, and the lowest settled state is taken if it's over 3 meV lower, in that method alone and with no further relaxation. Another magnetic order may be lower still.", "tests": "Our sums gave free electrons' exact conductance within 1% in one, two and three dimensions, but they can miscount at a node or a small gap, usually upwards, unless the mesh there is very fine. Several metals' bulk conductances are within about 1% of those that a second code, our DFT code, gave by another method, and CoSi's and CuAl2's within 3%. A finer mesh moved most tested bulks' by at most about 1%. In six wires, of Cu, Ru, Mo, NiAl, CoSi and NbAs, a cutoff of 600 eV, 5 Å more vacuum or denser k-points in the self-consistent run moved r²SCAN's conductance by at most 1.3%, its excess energy by 0.2% and its work function by 0.09 eV (2%). Two other settings matter more. ", "lab_check": "The conductance hasn't been checked against measurements. The work functions missed our check, on 24 clean faces of ten elements, in films of 1.5 nm or more, against Derry, Kern and Worth's recommended values (as arXiv:1902.07811 quotes them). On average r²SCAN's were 0.28 eV (5.9%) off, PBEsol's 0.20 eV (4.2%) and RPBE's 0.41 eV (8.7%), mostly too low, where our mark was 5%. Their changes between faces were 38 to 43% off, against a mark of 35%, though about 89% had the right sign.", "doubts": ["Some of these results are doubtful; see the notes after them."], "results": {"r²SCAN": {"ballistic_conductance_along": {"[110]": {"in_quanta_of_2e2_over_h": 0.126, "per_area_of_the_cross_section_per_fOhm_m2": 0.041, "the_bulk's_per_fOhm_m2": 0.902, "over_the_bulk's": 0.0454, "quanta_with_the_chemical_potential_shifted_by_eV": {"-0.2": 0.674, "-0.1": 0.641, "+0.1": 0.617, "+0.2": 0.891}, "conductivity_over_the_bulk's_if_all_states_had_one_lifetime": 0.0119}}, "gap_eV": 0.12, "the_bulk's_density_of_states": 0.662, "work_function_eV": 3.9, "excess_energy_eV_per_atom": 1.433, "excess_energy_per_nominal_surface_J_m2": 2.65, "moments_in_the_atoms'_spheres_muB": {"least": -0.23, "most": 0.24, "sum": 0.04}}, "PBEsol": {"lengths_scaled_by": 0.9936, "ballistic_conductance_along": {"[110]": {"in_quanta_of_2e2_over_h": 0.432, "per_area_of_the_cross_section_per_fOhm_m2": 0.142, "the_bulk's_per_fOhm_m2": 0.935, "over_the_bulk's": 0.152, "quanta_with_the_chemical_potential_shifted_by_eV": {"-0.2": 0.911, "-0.1": 1.46, "+0.1": 1.06, "+0.2": 0.867}, "conductivity_over_the_bulk's_if_all_states_had_one_lifetime": 0.0364}}, "gap_eV": 0.09, "density_of_states_at_the_chemical_potential_per_eV_and_atom_of_the_conductor": 0.39, "the_bulk's_density_of_states": 0.718, "work_function_eV": 3.99, "excess_energy_eV_per_atom": 1.544, "excess_energy_per_nominal_surface_J_m2": 2.89, "moments_in_the_atoms'_spheres_muB": "none"}, "RPBE": {"lengths_scaled_by": 1.0072, "ballistic_conductance_along": {"[110]": {"in_quanta_of_2e2_over_h": 0.256, "per_area_of_the_cross_section_per_fOhm_m2": 0.082, "the_bulk's_per_fOhm_m2": 0.903, "over_the_bulk's": 0.0908, "quanta_with_the_chemical_potential_shifted_by_eV": {"-0.2": 0.821, "-0.1": 1.28, "+0.1": 1.02, "+0.2": 0.789}, "conductivity_over_the_bulk's_if_all_states_had_one_lifetime": 0.0211}}, "gap_eV": 0.11, "density_of_states_at_the_chemical_potential_per_eV_and_atom_of_the_conductor": 0.256, "the_bulk's_density_of_states": 0.756, "work_function_eV": 3.79, "excess_energy_eV_per_atom": 1.197, "excess_energy_per_nominal_surface_J_m2": 2.18, "moments_in_the_atoms'_spheres_muB": "none"}, "PBEsol+SOC": {"lengths_scaled_by": 0.9936, "ballistic_conductance_along": {"[110]": {"in_quanta_of_2e2_over_h": 0.422, "per_area_of_the_cross_section_per_fOhm_m2": 0.139, "the_bulk's_per_fOhm_m2": 0.92, "over_the_bulk's": 0.151, "quanta_with_the_chemical_potential_shifted_by_eV": {"-0.2": 0.915, "-0.1": 1.47, "+0.1": 1.07, "+0.2": 0.789}, "conductivity_over_the_bulk's_if_all_states_had_one_lifetime": 0.0376}}, "gap_eV": 0.09, "density_of_states_at_the_chemical_potential_per_eV_and_atom_of_the_conductor": 0.387, "the_bulk's_density_of_states": 0.723}}, "agreement_on_the_conductance_per_area": {"[110]": {"range_across_methods_as_percent_of_their_mean": 100, "it_is": "below the bulk's in every method"}}, "inside_the_wire": {"about": "In r²SCAN.", "a_bond_joins_atoms_of_the_ideal_cut_within_A": 2.51, "percent_of_the_bulk's_bonds_lost": 38, "mean_change_in_a_bond's_length_percent": -1.5, "widest_distance_across_between_nuclei_A": 4.8, "percent_of_atoms_that_lost_a_bond": 83}, "structure_in_r²SCAN": {"repeat_A": [[6.0179, 0.0, 0.0]], "currents'_directions": {"[110]": [1.0, 0.0, 0.0]}, "atoms_A": [["N", 0.435, 3.348, 7.074], ["Mo", 4.26, 5.364, 6.754], ["Mo", 1.508, 5.197, 6.858], ["Mo", 2.741, 3.566, 8.511], ["Mo", 1.959, 2.315, 6.355], ["Mo", -0.3, 4.405, 8.663], ["Mo", 4.498, 2.813, 6.77], ["N", 1.501, 5.063, 8.906], ["Mo", 2.974, 3.887, 4.937], ["N", 4.487, 2.929, 8.915], ["Mo", 0.0, 4.157, 5.147], ["N", 4.524, 5.256, 4.769]], "their_moments_muB": [0.01, 0.06, 0.26, -0.23, 0.0, -0.03, 0.04, -0.01, -0.09, 0.01, 0.03, -0.01]}, "notes_on_the_results": {"doubts": ["An atom moved by 0.8 Å from the ideal cut, so this has partly rebuilt itself, and may no longer have the named faces or the crystal's packing.", "It has moments in r²SCAN, unlike the bulk in these runs. r²SCAN tends to overestimate a metal's moments, so they may be too large or spurious.", "The methods differ by over half on the largest moment, which is part of their spread.", "Its moments gain only 5 meV, on few k-points, and weren't checked on denser ones, which removed some such gains in other wires.", "In r²SCAN, PBEsol, RPBE and PBEsol+SOC it has a gap, so only thermal carriers conduct, and their number is very unsure, as these functionals usually underestimate gaps. The work function is then counted from within that gap."]}, "run_times": ["r²SCAN relaxation of a bulk crystal, in VASP, 2 runs (6 atoms): 100 to 253 s each on 16 vCPUs (AMD EPYC).", "r²SCAN bands of a bulk crystal, in VASP (6 atoms): 854 s on 32 vCPUs (AMD EPYC).", "PBEsol relaxation of a bulk crystal, in VASP, 2 runs (6 atoms): 68 to 248 s each on 16 vCPUs (AMD EPYC).", "PBEsol bands of a bulk crystal, in VASP (6 atoms): 453 s on 32 vCPUs (AMD EPYC).", "RPBE relaxation of a bulk crystal, in VASP, 2 runs (6 atoms): 70 to 256 s each on 16 vCPUs (AMD EPYC).", "RPBE bands of a bulk crystal, in VASP (6 atoms): 467 s on 32 vCPUs (AMD EPYC).", "PBEsol bands with spin–orbit coupling of a bulk crystal, in VASP (6 atoms): 1,297 s on 32 vCPUs (AMD EPYC).", "PBEsol relaxation of a wire, in VASP, which ended unfinished, 2 runs (12 atoms): 518 to 861 s each on 32 vCPUs (AMD EPYC, Intel Xeon).", "PBEsol relaxation of a wire, in VASP, 2 runs (12 atoms): 240 to 368 s each on 32 vCPUs (AMD EPYC, Intel Xeon).", "r²SCAN relaxation of a wire, in VASP, 2 runs (12 atoms): 274 to 812 s each on 32 vCPUs (AMD EPYC).", "r²SCAN single point of a wire, in VASP, 5 runs (12 atoms): 173 to 1,460 s each on 32 vCPUs (AMD EPYC).", "r²SCAN relaxation of a wire, in VASP, which ended unfinished (12 atoms): 863 s on 32 vCPUs (Intel Xeon).", "r²SCAN bands of a wire, in VASP (12 atoms): 1,947 s on 32 vCPUs (Intel Xeon).", "r²SCAN single point of a bulk crystal, in VASP (6 atoms): 238 s on 16 vCPUs (Intel Xeon).", "PBEsol bands of a wire, in VASP (12 atoms): 666 s on 32 vCPUs (AMD EPYC).", "PBEsol single point of a wire, in VASP (12 atoms): 162 s on 32 vCPUs (AMD EPYC).", "PBEsol single point of a bulk crystal, in VASP (6 atoms): 113 s on 16 vCPUs (AMD EPYC).", "RPBE bands of a wire, in VASP (12 atoms): 489 s on 32 vCPUs (Intel Xeon).", "RPBE single point of a wire, in VASP (12 atoms): 95 s on 32 vCPUs (AMD EPYC).", "RPBE single point of a bulk crystal, in VASP (6 atoms): 97 s on 16 vCPUs (AMD EPYC).", "PBEsol bands with spin–orbit coupling of a wire, in VASP (12 atoms): 758 s on 32 vCPUs (AMD EPYC)."]}